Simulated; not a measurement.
{"defect": "interstitial C", "place": "2.2 Å into the amorphous SiO₂ from interface 2, the C face, (000-1), of 4H-SiC under nitrided SiO₂", "stack": "nitrided SiO₂ on the polar faces of 4H-SiC", "series": ["interstitial C in a stack of nitrided SiO₂ on the polar faces of 4H-SiC, by its depth at interface 2, the C face, (000-1), of 4H-SiC under nitrided SiO₂"], "model": "The clean cell has 283 atoms and is 11.1 × 11.1 Å in the plane. It repeats 15 Å of 4H-SiC and 12 Å of amorphous SiO₂, with no vacuum. In the plane the 4H-SiC has r²SCAN's lattice constant (a = 3.078 Å). The film is one small, fully bonded network of about 2.3 g/cm³, which stands in for the glass. It has five N atoms near interface 1, but its band edges and permittivity are taken as the pure oxide's. Interface 1 has six Si–O and five Si–N bonds to the film, with one C adatom on three Si. Interface 2 has three C–Si and three C–O bonds to the film, with eight threefold N atoms in place of C. The cell is one of 48 networks that were annealed by switching bonds under a model of springs, with three H atoms on chosen sorts of site. The learned potential PET-MAD relaxed the lowest, and r²SCAN chose among eight for a low energy, a clean gap, a small field in the channel and a usual density. The cell was aged until 47 anneals and pushes with PET-MAD proposed nothing that r²SCAN put 0.01 eV lower. r²SCAN then relaxed its atoms and its period. A real interface has many local structures, and this is only one.", "method": "Plane-wave PAW DFT in our DFT code, with waves that fade out about a cutoff of 510 eV and end at 561, the one k-point (¼, ¼, ¼) and 0.01 eV of Gaussian smearing. The meta-GGA r²SCAN and the screened hybrid HSE06 each relaxed all the atoms, at a fixed lattice. The learned potential PET-MAD, which knows no charge, relaxed 84 starts near this site and proposed 30 forms. Rough neutral single points, and then the relaxed states' orbitals, suggested which charges could be stable with the Fermi level between about -1.6 and 4.7 eV on HSE06's scale below. No charge past ±4 was tried, nor past ±2 in a cell that differs from the clean one only by an O atom or an added H. r²SCAN relaxed the likeliest forms, and some that were built by rule, with the charge +2, +1, 0, −1 or −2. In each charge that it held, it also relaxed any new form among the lowest two that another learned potential found from those forms and 32 or more distortions. That search had two rounds, whose starts and forms are counted together, repeats included. The second had more and other distortions, and handed up to twice as many forms to r²SCAN. In the end, in the model of the images, one Gaussian and its dipole were replaced, unless that gave a lower energy, by three Gaussian charges of either sign, at the defect's centre and 4 Å above and below it, which add up to its own and are fitted to the far atoms' potential. The forms were then ranked again. HSE06 relaxed the lowest of them and further starts, with the charge +2, +1, 0, −1 or −2. Each charge's lowest state was then solved again, in every functional, with a free spin and a search for lower electronic states. A charge counts only if it stays at the defect. Its periodic images are removed by this study's own solution of Komsa and Pasquarello's model, with a Gaussian charge and a fitted dipole between layers of calculated permittivity, lined up at the far atoms. As a check, HSE06 relaxed each state again in a cell of twice the area, without that search. A layer's band edges are calculated apart, in the same functional on a k-mesh, and lined up by the potential at its inner atoms. They are the bulk material's, and lack a thin layer's confinement, though a monolayer's are those of the lone sheet. A crystal's have r²SCAN's shift from spin–orbit coupling, which nothing else has, and a glass's lie in the tails of its bands. No energy has vibrations or temperature.", "known_errors": "Against 10 measured levels of dangling bonds at Si and SiC under SiO₂, HSE06 was 0.58 eV off on average (28% of the gap). That failed our check, as it did no better between like cases than predicting no change. On Si its +1/0 levels were on average 0.31 eV too low (28%), and its 0/−1 levels 0.13 eV too high (12%). On SiC those of a C adatom over a second-layer C, which may not be the measured centre, were 2.01 eV too high (62%). On the hollow site, which was tried afterwards, its +1/0 level was 0.43 eV too low (13%), and its 0/−1 level 0.92 eV too high (28%). Against 46 measured levels of main-group defects in bulk crystals, placed in the middle of such stacks' channels, HSE06 gave a value for 43, and was 0.13 eV off on average (7% of the gap). That missed our marks, but beat predicting no change between like cases. Against 24 measured levels of transition metals placed likewise, HSE06 was 0.18 eV off on average (13% of the gap). That passed our check. Against 9 measured levels in insulators, which are less surely assigned, HSE06 gave a value for 7, and was 0.54 eV off on average (8% of the insulator's calculated gap), mostly too low. That missed our marks, but beat predicting no change between like cases. Against 36 measured valence offsets at insulators, HSE06 was 0.73 eV off on average (36% of their size), mostly too low. That missed our marks, but beat predicting no change between like cases. HSE06's isotropic hyperfine couplings were a median of 22% from 9 measured ones. That missed our marks, but beat predicting no change between like cases. A 4×4 k-mesh moved r²SCAN's formation energies of seven defects by up to 0.03 eV (about 1%) in a stack on Si that is 12 Å wide, and a Si vacancy's by 0.18 eV (about 5%) in one of 11 Å. The search for forms had one round unless the method says two, and it can miss a lower one, above all in a glass. After one round, a harder search put some charge over 0.1 eV lower in r²SCAN in 18 of 70 random defects, by 0.55 eV on average (19% of those formation energies) and up to 1.3. After two, a third round did so in 8 of 50 others, by 0.47 eV on average (23% of those formation energies) and up to 1.0. A state with fewer than two unpaired electrons had our DFT code's light search for lower electronic states, and its standard one lowered none of 180 such states. In 139 defects, VASP's r²SCAN levels on the same structures differed by 0.02 eV on average (0.8% of the first layer's HSE06 gap).", "notes": ["In HSE06 these atoms have left their sites in the clean stack, by up to 2.0 Å: in charge +2, +1, 0, −1 and −2, O274. The energies and levels of such a charge include that rearrangement.", "In HSE06's charge −1 and −2 the defect's rebonding has left C45 short of a bond, about 6 Å away and 3.3 Å into the 4H-SiC from interface 2, the C face, (000-1), of 4H-SiC under nitrided SiO₂. A carrier on such an atom counts as staying at the defect, but the place given doesn't follow it there.", "In HSE06's charge −1 and −2 the added atom has pushed one of the stack's own over 2 Å away. The place given is the added atom's, and the trap may lie several Å from it.", "The defect may have further levels in its own layer's wider gap, since a charge whose orbital lies in the bands of 4H-SiC can't be kept on it here.", "At a level outside the gap of 4H-SiC, one of the two charges would in time give its carrier to those bands. It stays at the defect here, since this thin cell's gap is wider or its own atoms hold it."], "conventions": "Edges, levels and orbitals count from each functional's own valence edge of 4H-SiC, where that layer comes nearest to the defect. A formation energy has the Fermi level there, and exchanges atoms with graphite. A solid element has its r²SCAN structure, a dense k-mesh, and no spin unless it's Cr, Mn, Fe, Co or Ni. Atoms keep their numbers in the clean stack. The near atoms' places count from the defect's centre, with z across the layers. Each is at its periodic image nearest that, so a bond may cross the cell's edge. An IAO charge is an atom's charge in our DFT code's intrinsic atomic orbitals. A distortion includes any shift of whole layers against each other, which so small a cell can exaggerate.", "band_edges_eV": {"HSE06": {"4H-SiC": {"valence": 0.0, "conduction": 3.13}, "amorphous SiO₂": {"valence": -2.29, "conduction": 5.18}}, "HISS": {"4H-SiC": {"valence": 0.0, "conduction": 3.67}, "amorphous SiO₂": {"valence": -2.65, "conduction": 5.9}}, "TASK": {"4H-SiC": {"valence": 0.0, "conduction": 2.96}, "amorphous SiO₂": {"valence": -2.1, "conduction": 6.39}}, "r²SCAN": {"4H-SiC": {"valence": 0.0, "conduction": 2.6}, "amorphous SiO₂": {"valence": -1.86, "conduction": 4.5}}, "G₀W₀ from HSE06, in the bulk crystal, on HSE06's scale, with no like correction to the defect's levels": {"known_error": "G₀W₀'s edges aren't shown to be better than the hybrids'. It has no vertex terms or vibrations, its gap of Si is 1.41 eV, or 26% over the 1.12 measured at room temperature, and a start from r²SCAN made seven crystals' gaps 6 to 15% narrower.", "4H-SiC": {"valence": -0.68, "conduction": 3.01}}}, "lowest held charges as the Fermi level rises through the gap of 4H-SiC": {"HSE06": ["+2", "0"], "HISS": ["+2", "0"], "TASK": ["+2", "0"], "r²SCAN": ["+2", "0"]}, "charge_transition_levels": [{"charges": "+2/+1", "eV": {"HSE06": 1.15, "HISS": 1.47, "TASK": 0.87, "r²SCAN": 0.62}, "against 4H-SiC": {"in the gap": ["HSE06", "HISS", "TASK", "r²SCAN"]}, "in_HSE06": {"both_charges_can_be_the_lowest": false, "mass_weighted_distortion_angstrom_root_u": 7.7, "note": "The two charges differ in their bonds, so the distortion and any relaxation energy include that rebonding, which may have a barrier.", "from the edges of 4H-SiC, eV": {"over_valence": 1.15, "under_conduction": 1.98}, "from the edges of amorphous SiO₂, eV": {"over_valence": 3.44, "under_conduction": 4.03}, "at the fixed atoms of charge +2": {"vertical_level_eV": 2.65, "relaxation_energy_eV": 1.5}, "eV in a cell of twice the area": 1.14}}, {"charges": "+2/0", "eV": {"HSE06": 0.78, "HISS": 1.04, "TASK": 0.55, "r²SCAN": 0.36}, "against 4H-SiC": {"in the gap": ["HSE06", "HISS", "TASK", "r²SCAN"]}, "in_HSE06": {"both_charges_can_be_the_lowest": true, "mass_weighted_distortion_angstrom_root_u": 8.5, "note": "The two charges differ in their bonds, so the distortion and any relaxation energy include that rebonding, which may have a barrier.", "from the edges of 4H-SiC, eV": {"over_valence": 0.78, "under_conduction": 2.36}, "from the edges of amorphous SiO₂, eV": {"over_valence": 3.06, "under_conduction": 4.41}, "eV in a cell of twice the area": 0.78}}, {"charges": "+1/0", "eV": {"HSE06": 0.4, "HISS": 0.61, "TASK": 0.23, "r²SCAN": 0.1}, "against 4H-SiC": {"in the gap": ["HSE06", "HISS", "TASK", "r²SCAN"]}, "in_HSE06": {"both_charges_can_be_the_lowest": false, "mass_weighted_distortion_angstrom_root_u": 1.5, "from the edges of 4H-SiC, eV": {"over_valence": 0.4, "under_conduction": 2.74}, "from the edges of amorphous SiO₂, eV": {"over_valence": 2.69, "under_conduction": 4.78}, "at the fixed atoms of charge +1": {"vertical_level_eV": 1.4, "relaxation_energy_eV": 1.0}, "at the fixed atoms of charge 0": {"vertical_level_eV": -0.21, "relaxation_energy_eV": 0.61}, "eV in a cell of twice the area": 0.41}}, {"charges": "0/−1", "eV": {"HSE06": 3.45, "HISS": 3.74, "TASK": 3.06, "r²SCAN": 2.78}, "against 4H-SiC": {"over the conduction edge": ["HSE06", "HISS", "TASK", "r²SCAN"]}, "in_HSE06": {"both_charges_can_be_the_lowest": false, "mass_weighted_distortion_angstrom_root_u": 9.5, "that without the shift of the whole 4H-SiC against the rest": 8.2, "note": "The two charges differ in their bonds, so the distortion and any relaxation energy include that rebonding, which may have a barrier.", "from the edges of 4H-SiC, eV": {"over_valence": 3.45, "under_conduction": -0.31}, "from the edges of amorphous SiO₂, eV": {"over_valence": 5.74, "under_conduction": 1.74}, "eV in a cell of twice the area": 3.52}}, {"charges": "0/−2", "eV": {"HSE06": 3.4, "HISS": 3.76, "TASK": 3.04, "r²SCAN": 2.85}, "against 4H-SiC": {"over the conduction edge": ["HSE06", "HISS", "TASK", "r²SCAN"]}, "in_HSE06": {"both_charges_can_be_the_lowest": true, "mass_weighted_distortion_angstrom_root_u": 9.7, "that without the shift of the whole 4H-SiC against the rest": 8.5, "note": "The two charges differ in their bonds, so the distortion and any relaxation energy include that rebonding, which may have a barrier.", "from the edges of 4H-SiC, eV": {"over_valence": 3.4, "under_conduction": -0.26}, "from the edges of amorphous SiO₂, eV": {"over_valence": 5.69, "under_conduction": 1.79}, "eV in a cell of twice the area": 3.42}}, {"charges": "−1/−2", "eV": {"HSE06": 3.35, "HISS": 3.78, "TASK": 3.03, "r²SCAN": 2.92}, "against 4H-SiC": {"over the conduction edge": ["HSE06", "HISS", "TASK", "r²SCAN"]}, "in_HSE06": {"both_charges_can_be_the_lowest": false, "mass_weighted_distortion_angstrom_root_u": 2.2, "from the edges of 4H-SiC, eV": {"over_valence": 3.35, "under_conduction": -0.21}, "from the edges of amorphous SiO₂, eV": {"over_valence": 5.64, "under_conduction": 1.84}, "at the fixed atoms of charge −1": {"vertical_level_eV": 4.22, "relaxation_energy_eV": 0.87}, "at the fixed atoms of charge −2": {"vertical_level_eV": 2.29, "relaxation_energy_eV": 1.06}, "eV in a cell of twice the area": 3.31}}], "U = E(q+1) + E(q−1) − 2E(q), in eV, by q": {"+1": {"HSE06": -0.75, "HISS": -0.86, "TASK": -0.64, "r²SCAN": -0.52}, "0": {"HSE06": 3.05, "HISS": 3.13, "TASK": 2.83, "r²SCAN": 2.68}, "−1": {"HSE06": -0.1, "HISS": 0.04, "TASK": -0.03, "r²SCAN": 0.15}}, "charge_states": [{"charge": "+2", "formation_energy_eV": {"HSE06": 2.64, "HISS": 2.28, "r²SCAN": 3.51}, "in_HSE06": {"net_spin_moment_mu_B": 0, "atoms": [{"atom": "C284", "bonds_angstrom": {"O274": 1.11, "Si194": 2.07}, "bond_angles_degrees": [170.6], "iao_charge": 0.33}, {"atom": "Si194", "bonds_angstrom": {"O267": 1.596, "O222": 1.614, "C6": 1.844, "C284": 2.07}, "bond_angles_degrees": [94.1, 98.8, 104.8, 110.3, 119.4, 122.6], "iao_charge": 1.55, "iao_charge_in_the_clean_stack": 1.64}, {"atom": "O274", "bonds_angstrom": {"C284": 1.11}, "iao_charge": -0.05, "iao_charge_in_the_clean_stack": -0.91}, {"atom": "Si200", "bonds_angstrom": {"O265": 1.582, "O259": 1.584, "O229": 1.591, "O258": 1.77}, "bond_angles_degrees": [102.7, 107.3, 107.8, 111.3, 113.8, 114.1], "iao_charge": 1.83, "iao_charge_in_the_clean_stack": 1.83}], "new_bonds_angstrom": {"Si194–C284": 2.07, "Si200–O258": 1.77, "O274–C284": 1.11}, "broken_bonds_angstrom": {"Si194–O274": 3.17, "Si200–O274": 3.65}, "largest_move_of_a_host_atom_angstrom": {"within 5 Å": 1.85, "beyond": 0.46}, "localised_orbitals": [{"eV": 1.87, "spin": "both", "filling": 0.0, "share_on_the_near_atoms": 0.95, "largest_shares": {"C284": 0.52, "O274": 0.24}}, {"eV": 2.03, "spin": "both", "filling": 0.0, "share_on_the_near_atoms": 0.94, "largest_shares": {"C284": 0.54, "O274": 0.25}}], "included_correction_for_periodic_images_eV": 0.79, "near_atoms_angstrom": {"C284": [0.0, -0.57, 0.42], "O274": [0.83, -1.26, 0.18], "Si194": [-1.33, 0.89, 1.05], "O222": [-0.39, 2.11, 0.56], "O265": [-0.86, -0.42, -2.28], "O267": [-2.59, 0.74, 0.09], "O229": [1.61, 0.43, -2.23], "Si200": [0.18, 0.6, -2.89], "C6": [-1.38, 0.47, 2.85], "O248": [-1.16, -2.77, -1.31], "O257": [2.25, 2.39, 0.57], "Si217": [0.88, 3.0, 1.17], "Si191": [-1.87, -1.71, -2.25], "O259": [-0.24, 2.12, -2.72], "N1": [1.61, -0.32, 3.11], "Si24": [0.39, 0.93, 3.58], "O245": [-3.22, -1.14, -1.61], "O258": [0.14, 0.22, -4.62]}}, "change of HSE06's formation energy in a cell of twice the area, eV": 0.01, "higher_forms_without_the_electronic_search": {"r²SCAN": [{"eV_higher": 0.52, "net_spin_moment_mu_B": 0, "new_bonds_angstrom": {"Si200–O258": 1.78, "O274–C284": 1.14}, "broken_bonds_angstrom": {"Si200–O274": 3.45}}, {"eV_higher": 0.55, "net_spin_moment_mu_B": 0, "new_bonds_angstrom": {"N15–C284": 1.18, "Si29–C284": 1.85}, "broken_bonds_angstrom": {"N15–Si29": 2.88}}]}}, {"charge": "+1", "formation_energy_eV": {"HSE06": 3.79, "HISS": 3.75, "r²SCAN": 4.13}, "in_HSE06": {"net_spin_moment_mu_B": 1, "atoms": [{"atom": "C284", "bonds_angstrom": {"O274": 1.163, "Si194": 2.009, "Si200": 2.035}, "bond_angles_degrees": [110.6, 119.2, 130.2], "iao_charge": -0.03}, {"atom": "O274", "bonds_angstrom": {"C284": 1.163}, "iao_charge": -0.12, "iao_charge_in_the_clean_stack": -0.91}, {"atom": "Si194", "bonds_angstrom": {"O267": 1.607, "O222": 1.63, "C6": 1.879, "C284": 2.009}, "bond_angles_degrees": [89.7, 102.5, 109.6, 110.8, 117.1, 121.4], "iao_charge": 1.5, "iao_charge_in_the_clean_stack": 1.64}, {"atom": "Si200", "bonds_angstrom": {"O229": 1.573, "O265": 1.584, "O259": 1.585, "C284": 2.035}, "bond_angles_degrees": [92.0, 97.7, 111.8, 113.2, 118.7, 121.3], "iao_charge": 1.72, "iao_charge_in_the_clean_stack": 1.83}], "new_bonds_angstrom": {"Si194–C284": 2.01, "Si200–C284": 2.03, "O274–C284": 1.16}, "broken_bonds_angstrom": {"Si194–O274": 2.9, "Si200–O274": 2.79}, "largest_move_of_a_host_atom_angstrom": {"within 5 Å": 1.54, "beyond": 0.21}, "hirshfeld_spins": {"O274": 0.37, "C284": 0.22, "Si200": 0.12, "Si194": 0.11}, "hyperfine_couplings_MHz": [{"atom": "Si200", "isotope": "Si-29", "isotropic": -198.1, "principal_values": [-233.0, -180.9, -180.4]}, {"atom": "O274", "isotope": "O-17", "isotropic": -28.8, "principal_values": [-165.7, 35.4, 44.0]}, {"atom": "Si194", "isotope": "Si-29", "isotropic": -82.8, "principal_values": [-120.5, -64.5, -63.3]}, {"atom": "C284", "isotope": "C-13", "isotropic": -63.1, "principal_values": [-93.6, -82.9, -12.8]}], "localised_orbitals": [{"eV": 0.61, "spin": "down", "filling": 0.0, "share_on_the_near_atoms": 0.95, "largest_shares": {"O274": 0.32, "C284": 0.25, "Si200": 0.11, "Si194": 0.11}}, {"eV": 2.47, "spin": "up", "filling": 0.0, "share_on_the_near_atoms": 0.97, "largest_shares": {"C284": 0.49, "O274": 0.26}}, {"eV": 2.7, "spin": "down", "filling": 0.0, "share_on_the_near_atoms": 0.96, "largest_shares": {"C284": 0.48, "O274": 0.27}}], "included_correction_for_periodic_images_eV": 0.19, "near_atoms_angstrom": {"C284": [0.02, -0.03, 0.0], "O274": [0.7, -0.92, 0.34], "Si194": [-1.34, 1.03, 1.02], "Si200": [0.17, 0.64, -1.92], "O222": [-0.53, 2.4, 0.66], "O265": [-0.85, -0.46, -2.44], "O229": [1.72, 0.45, -2.09], "O267": [-2.64, 0.92, 0.09], "O259": [-0.29, 2.12, -2.24], "C6": [-1.38, 0.51, 2.82], "O248": [-1.13, -2.74, -1.26], "O257": [2.17, 2.35, 0.58], "Si191": [-1.86, -1.71, -2.22], "Si217": [0.87, 3.09, 1.21], "N1": [1.61, -0.29, 3.13], "O245": [-3.17, -1.11, -1.51], "Si24": [0.39, 0.96, 3.56]}}, "change of HSE06's formation energy in a cell of twice the area, eV": 0.0, "higher_forms_without_the_electronic_search": {"HSE06": [{"eV_higher": 0.27, "net_spin_moment_mu_B": 1, "new_bonds_angstrom": {"Si194–C284": 1.89, "Si200–O258": 1.79, "O274–C284": 1.17}, "broken_bonds_angstrom": {"Si194–O274": 2.88, "Si200–O274": 3.6}}], "r²SCAN": [{"eV_higher": 0.32, "net_spin_moment_mu_B": 1, "new_bonds_angstrom": {"Si194–C284": 1.89, "Si200–O258": 1.8, "O274–C284": 1.17}, "broken_bonds_angstrom": {"Si194–O274": 2.89, "Si200–O274": 3.59}}, {"eV_higher": 0.36, "net_spin_moment_mu_B": 1, "new_bonds_angstrom": {"Si194–C284": 1.88, "Si200–O258": 1.79, "O274–C284": 1.17}, "broken_bonds_angstrom": {"Si194–O274": 2.98, "Si200–O274": 3.51}}, {"eV_higher": 0.64, "net_spin_moment_mu_B": 1, "new_bonds_angstrom": {"Si200–C284": 1.9, "O274–C284": 1.21}, "broken_bonds_angstrom": {"Si200–O274": 2.9}}, {"eV_higher": 0.84, "net_spin_moment_mu_B": 1, "new_bonds_angstrom": {"Si191–C284": 1.9, "Si206–C284": 1.95, "O248–C284": 1.19}, "broken_bonds_angstrom": {"Si191–O248": 2.68, "Si206–O248": 2.74}}, {"eV_higher": 1.55, "net_spin_moment_mu_B": 1, "new_bonds_angstrom": {"Si208–C284": 1.87, "O236–C284": 1.2}, "broken_bonds_angstrom": {"Si208–O236": 2.81}}]}}, {"charge": "0", "formation_energy_eV": {"HSE06": 4.19, "HISS": 4.36, "r²SCAN": 4.23}, "in_HSE06": {"net_spin_moment_mu_B": 0, "atoms": [{"atom": "C284", "bonds_angstrom": {"O274": 1.211, "Si194": 1.887, "Si200": 1.916}, "bond_angles_degrees": [112.9, 117.0, 130.1], "iao_charge": -0.19}, {"atom": "Si194", "bonds_angstrom": {"O267": 1.635, "O222": 1.662, "C284": 1.887, "C6": 1.915}, "bond_angles_degrees": [93.2, 106.2, 108.2, 113.5, 115.3, 117.5], "iao_charge": 1.42, "iao_charge_in_the_clean_stack": 1.64}, {"atom": "O274", "bonds_angstrom": {"C284": 1.211}, "iao_charge": -0.35, "iao_charge_in_the_clean_stack": -0.91}, {"atom": "Si200", "bonds_angstrom": {"O229": 1.595, "O259": 1.616, "O265": 1.618, "C284": 1.916}, "bond_angles_degrees": [98.1, 105.8, 106.9, 108.3, 116.6, 121.6], "iao_charge": 1.63, "iao_charge_in_the_clean_stack": 1.83}], "new_bonds_angstrom": {"Si194–C284": 1.89, "Si200–C284": 1.92, "O274–C284": 1.21}, "broken_bonds_angstrom": {"Si194–O274": 2.82, "Si200–O274": 2.69}, "largest_move_of_a_host_atom_angstrom": {"within 5 Å": 1.56, "beyond": 0.27}, "localised_orbitals": [{"eV": 0.36, "spin": "both", "filling": 1.0, "share_on_the_near_atoms": 0.95, "largest_shares": {"O274": 0.41, "C284": 0.21, "Si200": 0.1, "Si194": 0.1}}, {"eV": 4.03, "spin": "both", "filling": 0.0, "share_on_the_near_atoms": 0.69, "largest_shares": {"C284": 0.3, "O274": 0.2, "Si194": 0.05}}], "included_correction_for_periodic_images_eV": 0.0, "near_atoms_angstrom": {"C284": [0.0, 0.0, 0.0], "O274": [0.71, -0.92, 0.34], "Si194": [-1.29, 0.96, 0.99], "Si200": [0.18, 0.63, -1.8], "O222": [-0.56, 2.42, 0.69], "O265": [-0.8, -0.44, -2.52], "O229": [1.73, 0.51, -2.15], "O267": [-2.68, 0.97, 0.13], "O259": [-0.28, 2.11, -2.23], "C6": [-1.39, 0.52, 2.85], "O248": [-1.1, -2.74, -1.3], "O257": [2.18, 2.38, 0.6], "Si191": [-1.81, -1.67, -2.23], "Si217": [0.85, 3.08, 1.2], "N1": [1.61, -0.28, 3.15], "O245": [-3.1, -1.08, -1.48], "Si24": [0.37, 0.96, 3.56]}}, "change of HSE06's formation energy in a cell of twice the area, eV": 0.01, "higher_forms_without_the_electronic_search": {"r²SCAN": [{"eV_higher": 0.81, "net_spin_moment_mu_B": 0, "new_bonds_angstrom": {"Si191–C284": 1.84, "Si206–C284": 1.87, "O248–C284": 1.23}, "broken_bonds_angstrom": {"Si191–O248": 2.65, "Si206–O248": 2.67}}, {"eV_higher": 1.17, "net_spin_moment_mu_B": 0, "new_bonds_angstrom": {"Si194–Si200": 2.48, "O274–C284": 1.13}, "broken_bonds_angstrom": {"Si194–O274": 4.21, "Si200–O274": 3.23}}, {"eV_higher": 1.64, "net_spin_moment_mu_B": 0, "new_bonds_angstrom": {"Si200–C284": 1.88, "O274–C284": 1.3}, "broken_bonds_angstrom": {"Si200–O274": 2.81}}, {"eV_higher": 2.0, "net_spin_moment_mu_B": 0, "new_bonds_angstrom": {"Si194–C284": 1.94, "O274–C284": 1.3}, "broken_bonds_angstrom": {"Si194–O274": 2.67}}]}}, {"charge": "−1", "formation_energy_eV": {"HSE06": 7.64, "HISS": 8.1, "r²SCAN": 7.0}, "in_HSE06": {"net_spin_moment_mu_B": 1, "atoms": [{"atom": "C284", "bonds_angstrom": {"O274": 1.363, "Si194": 1.835, "Si200": 1.906}, "bond_angles_degrees": [106.7, 123.7, 129.5], "iao_charge": -0.45}, {"atom": "Si30", "bonds_angstrom": {"O274": 1.733, "N1": 1.799, "N15": 1.801, "C4": 2.009}, "bond_angles_degrees": [97.0, 103.8, 107.9, 112.3, 112.7, 122.2], "iao_charge": 1.4, "iao_charge_in_the_clean_stack": 1.24}, {"atom": "C45", "bonds_angstrom": {"Si52": 1.801, "Si59": 1.802, "Si60": 1.815}, "bond_angles_degrees": [110.7, 111.4, 111.5], "iao_charge": -1.19, "iao_charge_in_the_clean_stack": -1.08}, {"atom": "Si194", "bonds_angstrom": {"O267": 1.645, "O222": 1.663, "C284": 1.835, "C6": 1.892}, "bond_angles_degrees": [100.6, 102.4, 110.8, 111.3, 113.2, 117.1], "iao_charge": 1.43, "iao_charge_in_the_clean_stack": 1.64}, {"atom": "O274", "bonds_angstrom": {"C284": 1.363, "Si30": 1.733}, "bond_angles_degrees": [132.0], "iao_charge": -0.54, "iao_charge_in_the_clean_stack": -0.91}, {"atom": "Si200", "bonds_angstrom": {"O229": 1.596, "O265": 1.622, "O259": 1.65, "C284": 1.906}, "bond_angles_degrees": [102.5, 104.7, 105.9, 108.6, 113.5, 121.7], "iao_charge": 1.65, "iao_charge_in_the_clean_stack": 1.83}], "new_bonds_angstrom": {"Si30–O274": 1.73, "Si194–C284": 1.84, "Si200–C284": 1.91, "O274–C284": 1.36}, "broken_bonds_angstrom": {"Si30–C45": 3.06, "Si194–O274": 2.9, "Si200–O274": 2.89}, "largest_move_of_a_host_atom_angstrom": {"within 5 Å": 2.03, "beyond": 0.29}, "hirshfeld_spins": {"C284": 0.53, "O274": 0.18, "Si194": 0.08}, "hyperfine_couplings_MHz": [{"atom": "C284", "isotope": "C-13", "isotropic": 65.9, "principal_values": [2.1, 4.1, 191.4]}, {"atom": "O274", "isotope": "O-17", "isotropic": -24.4, "principal_values": [-86.2, 5.6, 7.6]}, {"atom": "Si200", "isotope": "Si-29", "isotropic": 46.9, "principal_values": [42.9, 47.6, 50.3]}, {"atom": "Si194", "isotope": "Si-29", "isotropic": 39.4, "principal_values": [33.7, 40.9, 43.5]}], "localised_orbitals": [{"eV": 1.04, "spin": "up", "filling": 1.0, "share_on_the_near_atoms": 0.94, "largest_shares": {"C284": 0.5, "O274": 0.22}}, {"eV": 3.9, "spin": "down", "filling": 0.0, "share_on_the_near_atoms": 0.87, "largest_shares": {"C284": 0.43, "O274": 0.13, "Si194": 0.07}}], "included_correction_for_periodic_images_eV": 0.09, "near_atoms_angstrom": {"C284": [0.04, -0.24, 0.28], "Si200": [0.25, 0.31, -1.54], "O274": [0.69, -1.3, 0.82], "Si194": [-1.22, 0.87, 1.02], "O222": [-0.56, 2.36, 0.68], "O265": [-0.72, -0.65, -2.41], "O229": [1.8, 0.18, -1.93], "O267": [-2.59, 0.88, 0.11], "O259": [-0.18, 1.82, -2.04], "Si30": [0.96, -1.78, 2.47], "O257": [2.17, 2.3, 0.58], "C6": [-1.42, 0.54, 2.87], "Si191": [-1.81, -1.8, -2.14], "O248": [-1.19, -2.88, -1.17], "Si217": [0.84, 3.01, 1.18], "N1": [1.59, -0.2, 3.06], "O245": [-3.13, -1.18, -1.48], "Si24": [0.35, 0.99, 3.57], "N15": [-0.64, -2.43, 2.99], "C4": [2.31, -3.26, 2.63], "C45": [1.17, -1.99, 5.52], "Si60": [-0.08, -0.79, 6.04], "Si52": [2.82, -1.51, 6.06], "Si59": [0.75, -3.65, 6.09]}}, "change of HSE06's formation energy in a cell of twice the area, eV": 0.08, "higher_forms_without_the_electronic_search": {"r²SCAN": [{"eV_higher": 0.28, "net_spin_moment_mu_B": 1, "new_bonds_angstrom": {"Si194–C284": 1.81, "Si200–C284": 1.87, "O274–C284": 1.28}, "broken_bonds_angstrom": {"Si194–O274": 2.86, "Si200–O274": 2.66}}, {"eV_higher": 1.17, "net_spin_moment_mu_B": 1, "new_bonds_angstrom": {"Si194–Si200": 2.5, "Si194–C284": 1.81, "O274–C284": 1.18}, "broken_bonds_angstrom": {"Si194–O274": 2.94, "Si200–O274": 3.09}}, {"eV_higher": 1.37, "net_spin_moment_mu_B": 1, "new_bonds_angstrom": {"Si24–C284": 2.03, "Si194–C284": 1.79, "O274–C284": 1.36}, "broken_bonds_angstrom": {"Si24–C39": 2.67, "Si194–O274": 2.8}}]}}, {"charge": "−2", "formation_energy_eV": {"HSE06": 10.99, "HISS": 11.88, "r²SCAN": 9.92}, "in_HSE06": {"net_spin_moment_mu_B": 0, "atoms": [{"atom": "C284", "bonds_angstrom": {"O274": 1.454, "Si194": 1.766, "Si200": 1.823}, "bond_angles_degrees": [106.7, 121.0, 127.7], "iao_charge": -0.77}, {"atom": "Si30", "bonds_angstrom": {"O274": 1.65, "N1": 1.809, "N15": 1.827, "C4": 2.026}, "bond_angles_degrees": [101.9, 104.1, 105.8, 110.3, 115.4, 119.5], "iao_charge": 1.42, "iao_charge_in_the_clean_stack": 1.24}, {"atom": "C45", "bonds_angstrom": {"Si59": 1.792, "Si52": 1.793, "Si60": 1.807}, "bond_angles_degrees": [112.0, 112.5, 112.5], "iao_charge": -1.2, "iao_charge_in_the_clean_stack": -1.08}, {"atom": "Si194", "bonds_angstrom": {"O267": 1.684, "O222": 1.692, "C284": 1.766, "C6": 1.939}, "bond_angles_degrees": [98.5, 102.3, 110.0, 111.3, 112.4, 121.3], "iao_charge": 1.34, "iao_charge_in_the_clean_stack": 1.64}, {"atom": "O274", "bonds_angstrom": {"C284": 1.454, "Si30": 1.65}, "bond_angles_degrees": [128.5], "iao_charge": -0.64, "iao_charge_in_the_clean_stack": -0.91}, {"atom": "Si200", "bonds_angstrom": {"O229": 1.618, "O265": 1.651, "O259": 1.674, "C284": 1.823}, "bond_angles_degrees": [100.6, 101.2, 106.9, 112.1, 113.9, 120.5], "iao_charge": 1.6, "iao_charge_in_the_clean_stack": 1.83}], "new_bonds_angstrom": {"Si30–O274": 1.65, "Si194–C284": 1.77, "Si200–C284": 1.82, "O274–C284": 1.45}, "broken_bonds_angstrom": {"Si30–C45": 3.18, "Si194–O274": 2.89, "Si200–O274": 2.86}, "largest_move_of_a_host_atom_angstrom": {"within 5 Å": 2.03, "beyond": 0.29}, "localised_orbitals": [{"eV": 0.57, "spin": "both", "filling": 1.0, "share_on_the_near_atoms": 0.66, "largest_shares": {"C284": 0.2, "O274": 0.16, "C6": 0.07, "Si194": 0.07}}, {"eV": 2.8, "spin": "both", "filling": 1.0, "share_on_the_near_atoms": 0.95, "largest_shares": {"C284": 0.51, "O274": 0.14, "Si194": 0.08}}], "included_correction_for_periodic_images_eV": 0.55, "near_atoms_angstrom": {"C284": [0.13, -0.08, 0.32], "Si200": [0.29, 0.35, -1.44], "O274": [0.62, -1.35, 0.83], "Si194": [-1.19, 0.9, 0.97], "O265": [-0.59, -0.65, -2.41], "O222": [-0.65, 2.47, 0.68], "O229": [1.81, 0.32, -1.99], "O259": [-0.22, 1.84, -2.0], "O267": [-2.67, 1.0, 0.18], "Si30": [0.95, -1.78, 2.39], "Si191": [-1.73, -1.73, -2.1], "C6": [-1.42, 0.53, 2.86], "O257": [2.21, 2.37, 0.57], "Si217": [0.82, 2.99, 1.16], "O248": [-1.19, -2.88, -1.16], "N1": [1.59, -0.23, 3.07], "O245": [-3.04, -1.1, -1.41], "Si24": [0.34, 0.97, 3.53], "N15": [-0.64, -2.44, 3.01], "C4": [2.3, -3.27, 2.62], "C45": [1.17, -2.0, 5.55], "Si60": [-0.08, -0.79, 6.03], "Si52": [2.82, -1.52, 6.06], "Si59": [0.74, -3.66, 6.09]}}, "change of HSE06's formation energy in a cell of twice the area, eV": 0.04, "higher_forms_without_the_electronic_search": {"r²SCAN": [{"eV_higher": 1.35, "net_spin_moment_mu_B": 0, "new_bonds_angstrom": {"Si24–C284": 1.85, "Si194–C284": 1.77, "O274–C284": 1.43}, "broken_bonds_angstrom": {"Si24–C39": 3.07, "Si194–O274": 2.77}}, {"eV_higher": 1.92, "net_spin_moment_mu_B": 0, "new_bonds_angstrom": {"Si194–Si200": 2.32, "Si194–C284": 1.88, "O274–C284": 1.18}, "broken_bonds_angstrom": {"C6–Si194": 2.72, "Si194–O274": 2.92, "Si200–O274": 3.36}}]}}], "to_add_to_HSE06's_formation_energies_eV": {"with C from 4H-SiC that is in equilibrium with the element Si": 0.55}, "agreement_of_the_functionals": {"formation_energies_of_one_sign": "5 of 5"}, "run_times": ["r²SCAN relaxation in our DFT code, 37 runs (283 to 284 atoms): 42 to 895 s each on 16 vCPUs (AMD EPYC, AMD EPYC 9755, Intel Xeon, Intel Xeon 6975P-C, Intel Xeon Platinum 8488C).", "search of the defect's forms with the learned potential PET-MAD, 2 runs (284 atoms): 966 to 978 s each on 16 vCPUs (AMD EPYC).", "r²SCAN single point with a search for lower states in our DFT code, 9 runs (283 to 284 atoms): 96 to 484 s each on 16 vCPUs (AMD EPYC, Intel Xeon).", "r²SCAN rough single points on the proposed forms in our DFT code, 8 runs (284 atoms): 71 to 141 s each on 16 vCPUs (AMD EPYC, Intel Xeon).", "relaxations with a learned potential, and not DFT, 10 runs (284 atoms): 8 to 21 s each on one shared H100.", "HSE06 relaxation in our DFT code, 7 runs (283 to 284 atoms): 210 to 1,475 s each on 16 vCPUs (AMD EPYC, Intel Xeon).", "HSE06 single point with a search for lower states in our DFT code, 6 runs (283 to 284 atoms): 31 to 61 s each on one H100.", "HSE06 single point with a search for lower states in our DFT code, 5 runs (284 atoms): 439 to 1,588 s each on 32 vCPUs (AMD EPYC, Intel Xeon).", "HISS single point with a search for lower states in our DFT code, 5 runs (284 atoms): 46 to 49 s each on one H100.", "HISS single point with a search for lower states in our DFT code (283 atoms): 56 s on one H200.", "TASK single point with a search for lower states in our DFT code, 5 runs (284 atoms): 11 to 14 s each on one H100.", "TASK single point with a search for lower states in our DFT code (283 atoms): 86 s on 16 vCPUs (AMD EPYC).", "r²SCAN relaxation in our DFT code (283 atoms): 19 s on one H100.", "HSE06 relaxation in our DFT code (566 atoms): 36 s on one H200.", "HSE06 relaxation in our DFT code, 5 runs (567 atoms): 34 to 67 s each on one H100."]}